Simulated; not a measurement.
{"title": "COF₂ breaking the Si–N back bond (to *NH) of (*N)₂(*NH)SiF, on amorphous Si₃N₄ with 4.3 F and 4.3 NH per nm², at site 2", "sort": "cleavage of a back bond", "process": "chemical etching, by neutral molecules or atoms in a vacuum, with no ions, light or solvent", "equation": "(*N)₂(*NH)SiF + COF₂(g) → (*N)₂SiF₂ + *NH(COF)", "notation": "A star marks an atom that is bound to the rest of the solid, a dot a dangling bond, and (g) one molecule or atom in the gas.", "surface": "amorphous Si₃N₄ with 4.3 F and 4.3 NH per nm². The values are those of this slab's site 2 alone, and a glass's other sites can differ widely, even with the same formula.", "molecules": ["COF₂, carbonyl fluoride"], "series": [{"series": "A molecule breaks one of a surface atom's bonds (the proton's relay: none; the surface: amorphous Si₃N₄ with 4.3 F and 4.3 NH per nm²; the site: 2; the bond: to *NH (a back bond); the atom's end groups: F; the atom's bonds to the solid: 3)", "what_changes": "the etchant", "here": "COF₂"}, {"series": "A molecule breaks one of a surface atom's bonds (the etchant: COF₂; the proton's relay: none; the atom's end groups: F; the atom's bonds to the solid: 3; the kind of bond: one to the solid)", "what_changes": "the surface and its site", "here": "amorphous Si₃N₄ with 4.3 F and 4.3 NH per nm²; site 2; (*N)₂(*NH)SiF; bond to *NH (a back bond)"}, {"series": "A molecule breaks one of a surface atom's bonds (the etchant: COF₂; the proton's relay: none; the surface: amorphous Si₃N₄ with 4.3 F and 4.3 NH per nm²; the site: 2; the atom's end groups at first: F; the kind of bond: one to the solid; the earlier steps' gas: HF)", "what_changes": "the number of earlier steps on that atom", "here": "0, (*N)₂(*NH)SiF, bond to *NH (a back bond)"}], "method": {"slab": "The slab was cut from a glass that learned NEP potentials quenched from the melt, and that r²SCAN+rVV10 relaxed to zero stress. Its lower part is held, and the cut bonds there are capped with H. The learned PET-MAD-S 1.6 annealed both the glass and the slab's top, and r²SCAN+rVV10 then chose among several forms. For this record DFT relaxed all but the 39 held atoms of the slab's 95 (Si₃₁N₄₁H₁₈F₅), in a periodic cell of 10.73 by 10.87 Å at 87° (1.16 nm²) that is 25 Å high. The cell's sides and the held atoms' places were set beforehand, with our DFT code, another plane-wave PAW code.", "dft": "Plane-wave PAW DFT in VASP 6.6.1, with a cutoff of 500 eV, the Γ point alone, Gaussian smearing of 0.01 eV and a dipole correction. Each gas is one molecule in a box, at the same cutoff. The PAW datasets are VASP's C_GW_new, F_GW_new, H_GW, N_GW_new, O_GW_new and Si, whose projectors are applied in real space on slabs. Structures were converged on r²SCAN+rVV10's own forces, to 0.03 eV/Å unless a doubt says otherwise, by our optimiser, in which a learned potential only chooses the next point. Each energy is then a single point from a fresh start, with its total moment held at a whole number. Where a closed shell on a slab had orbitals that polarise easily, or a narrow gap, a start with opposed moments was tried too, and a triplet if that won, if the gap was narrow or, in r²SCAN+rVV10, if one atom had filled and empty levels close together. A molecule with a small gap was tried at other total moments. Other methods began from r²SCAN+rVV10's moments, and on a slab kept an open shell's total. The lowest state is given, and that search can miss a lower one. The values in HSE06-D3(BJ), rev-vdW-DF2 and RPBE are such single points on r²SCAN+rVV10's structures, and not those methods' own minima or saddles. RPBE has no dispersion term, so can put a state that dispersion binds, as it does a large adsorbed molecule, far too high. Short launches in RPBE start each run, seed its spins, and print the charges of r²SCAN+rVV10's orbitals, which they then hold still. Their energies and forces, of which VASP can warn, aren't used. HSE06's exact exchange is on VASP's coarser grid (PRECFOCK = Fast), which by an estimate puts about 1% of such cases off by 0.02 to 0.05 eV, or over 10% of a small value.", "search": "Paths were searched with the potential PET-MAD (PET-MAD-S 1.6, learned from r²SCAN without spin), with D3(BJ) added. From 1 choice of reacting atoms it relaxed 95 poses with the bonds half made, tried to climb from 3 of them to saddles, and drove the bonds from 26 other starts, and found 8 paths, repeats included. 2 of the lowest paths were then tried in DFT. The record gives one that runs downhill from the gas if there is one, and otherwise the lowest, preferring those without side reactions. Each saddle has a negative curvature in DFT, and was followed down on both sides. A lower path, or another reaction altogether, may exist. Any barrier between the gas and the path's start wasn't searched for in DFT. Beside those counts, a second search from 21 new starts, with another learned potential, offered DFT one further path. The path that is given came from it. The lowest product was also sought by a second search, from new starts.", "zero_point_terms": "They are harmonic, from the vibrations of 11 atoms at and around the reacting bonds, with all the others held. DFT's are from central differences of 0.03 Å, which soften the turning of an X–H, so that a free H₂'s or HF's reads up to about 200i cm⁻¹. "}, "known_errors": ["Where 17 saddles from the same search were set against experiments, mostly for small molecules on silicon and metals, r²SCAN+rVV10's energy from the gas was off by 0.38 eV on average (70% of their mean size), and too low in 16. Against seven measured activation energies of eliminations from silanes, halodisilanes and germanes in the gas, r²SCAN+rVV10 with zero-point terms was off by 0.18 eV on average (8%), and missed our mark on the changes between like reactions (0.28 eV off, or about 100% of their mean size). On those molecules ωB97M-V (7%) and CCSD(T) (5%) met our marks. The highest step of one atom's removal didn't predict the measured activation energies of eight whole etches of Si and SiO₂, and missed our mark. Three of those, all by halogens or their atoms, had a stage for which no path to a stable product was found, and the other five were off by 0.8 eV on average (about 80%). These checks, and any counts of repeated searches, are from calculations in our DFT code, another code. The quickest 26 of 28 steps that were searched afresh in both codes had the same sort of outcome, though in one a search found only a part of the path. Their r²SCAN+rVV10 barriers and other energies differed by a mean 0.018 eV (under 2%), and by at most 0.05 eV but for two reaction energies (0.13 and 0.28 eV), whose searches probably found different products. The other 2 weren't compared.", "In a random 44 steps with a whole barrier, a harder search from another seed moved that by a mean 0.04 eV (3%), and lowered no highest saddle by over 0.05 eV, but in two it found only a barrier 0.3 or 0.5 eV (5 or 48%) higher. Of eight with a partial or stray path, it lowered one by 1.05 eV (75% of those barriers' mean). Of 11 with no barrier, it gave a saddle in one. ", "Energies are electronic ones, extrapolated to no smearing, with no zero-point, thermal or entropy terms and no spin–orbit coupling. They hold for this slab and coverage, and the slab's size wasn't varied for this case."], "doubts": ["This is one patch of 1.2 nm² of one glass, whose sites differ from each other and from other patches'. Its top has tetrahedra that share an edge, which may be unusually reactive.", "Some of these results are doubtful; see the notes after them."], "reacting_bonds": {"mechanism_searched": "The reacting Si atom gains F, and the N atom from which it parts gains COF.", "site_and_mechanism": "directly", "bonds_to_form": ["Si62–F98", "N68–C96"], "bonds_to_break": ["F98–C96", "Si62–N68"]}, "outcome": "Two saddles were found on the path. Its path passes a lower adduct in which the bond stays as a dative one (intermediate 1, 0.31 eV below the product in r²SCAN+rVV10), and like steps that are written as additions stop at that adduct.", "values": [{"quantity": "barrier", "definition": "The energy of saddle 1 less that of the adsorbed complex. It's the path's largest rise from a minimum to a later saddle. The path itself starts 0.12 eV above the latter, and no barrier between those two was calculated.", "eV": {"r²SCAN+rVV10": 1.81, "HSE06-D3(BJ)": 2.02, "rev-vdW-DF2": 1.71, "RPBE": 2.23}, "agreement": "The slab's 3 methods with dispersion span 0.31 eV, or 17% of r²SCAN+rVV10's value.", "zero_point_term_to_add_eV": {"r²SCAN+rVV10": 0.0}}, {"quantity": "saddle's energy from the gas", "definition": "The energy of saddle 1 less that of the reactants apart. It's negative where the saddle lies below the gas's level.", "eV": {"r²SCAN+rVV10": 1.38, "HSE06-D3(BJ)": 1.65, "rev-vdW-DF2": 1.37, "RPBE": 2.32}, "agreement": "The slab's 3 methods with dispersion agree on the sign, and span 0.28 eV, or 20% of r²SCAN+rVV10's value. RPBE, without dispersion, has the same sign as r²SCAN+rVV10.", "zero_point_term_to_add_eV": {"r²SCAN+rVV10": 0.03}}, {"quantity": "reverse barrier", "definition": "The energy of saddle 1 less that of intermediate 1. It's the largest such rise on the way back from the path's end.", "eV": {"r²SCAN+rVV10": 1.01, "HSE06-D3(BJ)": 1.07, "rev-vdW-DF2": 0.94, "RPBE": 0.92}, "agreement": "The slab's 3 methods with dispersion span 0.13 eV, or 13% of r²SCAN+rVV10's value.", "zero_point_term_to_add_eV": {"r²SCAN+rVV10": -0.03}}, {"quantity": "largest rise", "definition": "Each method's own largest rise from one state to a later one, between the reactants and the products, among the states that it calculated. In r²SCAN+rVV10 it's from the adsorbed complex to saddle 1.", "eV": {"r²SCAN+rVV10": 1.81, "HSE06-D3(BJ)": 2.02, "rev-vdW-DF2": 1.71, "RPBE": 2.32}, "agreement": "The slab's 3 methods with dispersion span 0.31 eV, or 17% of r²SCAN+rVV10's value.", "zero_point_term_to_add_eV": {"r²SCAN+rVV10": 0.0}}, {"quantity": "adsorption energy", "definition": "The energy of the adsorbed complex less that of the reactants apart. It's negative where the gas binds, before it reacts. Only places near the reacting sites were searched.", "eV": {"r²SCAN+rVV10": -0.43, "HSE06-D3(BJ)": -0.36, "rev-vdW-DF2": -0.35, "RPBE": 0.08}, "agreement": "The slab's 3 methods with dispersion agree on the sign, and span 0.08 eV, or 19% of r²SCAN+rVV10's value. RPBE, without dispersion, has the opposite sign to r²SCAN+rVV10.", "zero_point_term_to_add_eV": {"r²SCAN+rVV10": 0.03}}, {"quantity": "reaction energy, with further reactions", "definition": "The energy of the path's end less that of the reactants apart. It's negative where the step releases energy. The product is the minimum in which this path ends, and may not be the lowest. It isn't that of the equation as written, since other bonds have changed too (in the path's end, N56–Si62 parted).", "eV": {"r²SCAN+rVV10": 0.67, "HSE06-D3(BJ)": 0.86, "rev-vdW-DF2": 0.86, "RPBE": 1.79}, "agreement": "The slab's 3 methods with dispersion agree on the sign, and span 0.19 eV, or 28% of r²SCAN+rVV10's value. RPBE, without dispersion, has the same sign as r²SCAN+rVV10.", "zero_point_term_to_add_eV": {"r²SCAN+rVV10": 0.08}}], "rate_constants": {"about": "log₁₀ of rates in s⁻¹ over one saddle at one site, by harmonic transition-state theory. Each takes its method's energies, and r²SCAN+rVV10's quantum vibrations of the atoms that the zero-point terms cover, with those under 50 cm⁻¹ raised to that. The spread is that of the methods with dispersion. It isn't the whole error, since tunnelling, other paths, anharmonic motion and the other atoms' entropy are left out. None is given where a barrier is too low for the theory, or from a molecule that the method binds by under 3kT. They haven't been checked against measurements, and aren't rates of growth or etching.", "tables": [{"of": "From the gas over saddle 1. It's for a free site and an ideal gas at 1 Torr, and holds while adsorbed molecules mostly desorb again. None is given where they would mostly fill the site.", "rates": [{"celsius": 25, "log10_per_second": {"r²SCAN+rVV10": -23.8, "HSE06-D3(BJ)": -28.4, "rev-vdW-DF2": -23.5, "RPBE": -39.6}, "spread_in_decades": 4.9}, {"celsius": 250, "log10_per_second": {"r²SCAN+rVV10": -13.4, "HSE06-D3(BJ)": -16.1, "rev-vdW-DF2": -13.3, "RPBE": -22.4}, "spread_in_decades": 2.8}, {"celsius": 600, "log10_per_second": {"r²SCAN+rVV10": -7.8, "HSE06-D3(BJ)": -9.3, "rev-vdW-DF2": -7.7, "RPBE": -13.2}, "spread_in_decades": 1.6}]}, {"of": "From the adsorbed complex over saddle 1. The molecule can desorb instead, so this doesn't rank gases by how readily they react.", "rates": [{"celsius": 25, "log10_per_second": {"r²SCAN+rVV10": -19.6, "HSE06-D3(BJ)": -23.1, "rev-vdW-DF2": -17.9, "RPBE": null}, "spread_in_decades": 5.2}, {"celsius": 250, "log10_per_second": {"r²SCAN+rVV10": -6.6, "HSE06-D3(BJ)": -8.6, "rev-vdW-DF2": -5.7, "RPBE": null}, "spread_in_decades": 2.9}, {"celsius": 600, "log10_per_second": {"r²SCAN+rVV10": 0.2, "HSE06-D3(BJ)": -1.0, "rev-vdW-DF2": 0.8, "RPBE": null}, "spread_in_decades": 1.8}]}, {"of": "Backwards from intermediate 1 over saddle 1.", "rates": [{"celsius": 25, "log10_per_second": {"r²SCAN+rVV10": -3.9, "HSE06-D3(BJ)": -4.8, "rev-vdW-DF2": -2.7, "RPBE": -2.3}, "spread_in_decades": 2.1}, {"celsius": 250, "log10_per_second": {"r²SCAN+rVV10": 3.3, "HSE06-D3(BJ)": 2.8, "rev-vdW-DF2": 4.0, "RPBE": 4.2}, "spread_in_decades": 1.2}, {"celsius": 600, "log10_per_second": {"r²SCAN+rVV10": 7.2, "HSE06-D3(BJ)": 6.9, "rev-vdW-DF2": 7.6, "RPBE": 7.7}, "spread_in_decades": 0.7}]}]}, "states": {"about": "All of these are r²SCAN+rVV10's, unless a key names another method. An atom's number is its place in the cell, and a bonded neighbour is any atom within about 1.3 times the sum of the covalent radii, which at a saddle can be a mere contact. Energies count from the surface before the step, with any arriving gas far away. An imaginary wavenumber is from DFT's curvature along a direction that the optimiser's model gave, so its size is roughly a lower limit. Stiff vibrations are the harmonic ones above 1300 cm⁻¹, of the atoms around the reacting bonds alone. A slab's gap and edges are those of the whole thin slab at its k-points, surface states and underside included, so they aren't the material's own. Where a molecule has no bound empty level, its LUMO is a state of its box. The dipole is the whole cell's, and is positive where its positive end is on top. Bader's charges are from VASP's smooth valence density, in basins that critic2 found, and in tests lay up to 0.23 e from those of our DFT code (about 6% of Si's, and 10% of H's). ", "in_order": [{"state": "the surface before the step", "is": "a minimum", "lengths_Å": {"Si62–N68": 1.69}, "stiff_vibrations_per_cm": [3591], "bonded_neighbours_Å": {"Si62": "F92 1.59, N68 1.69, N56 1.80, N48 1.84", "N68": "H87 1.01, Si62 1.69, Si46 1.71"}, "bader_charges_e": {"Si62": 3.11, "N68": -2.0}, "gap_eV": {"r²SCAN+rVV10": 4.04, "HSE06-D3(BJ)": 4.97}, "band_edges_from_the_vacuum_eV": {"r²SCAN+rVV10": {"highest_filled": -6.24, "lowest_empty": -2.2}, "HSE06-D3(BJ)": {"highest_filled": -6.93, "lowest_empty": -1.96}}, "dipole_e_Å": -0.63, "angles_deg": {"Si62–N68–Si46": 113}}, {"state": "the arriving gas", "is": "a molecule of COF₂", "lengths_Å": {"F98–C96": 1.32}, "stiff_vibrations_per_cm": [1967], "bonded_neighbours_Å": {"C96": "O97 1.17, F98 1.32, F99 1.32", "F98": "C96 1.32"}, "bader_charges_e": {"C96": 2.46, "F98": -0.65}, "homo_lumo_gap_eV": {"r²SCAN+rVV10": 7.49, "HSE06-D3(BJ)": 9.05}}, {"state": "the adsorbed complex", "is": "a minimum off the path, the lowest that was found with the gas whole, which may lie at another site", "energy_eV": -0.43, "lengths_Å": {"F98–C96": 1.31, "C96–F92": 2.78, "O97–Si60": 3.29}, "stiff_vibrations_per_cm": [1925, 3573], "bonded_neighbours_Å": {"Si60": "N56 1.71, N67 1.73, N39 1.75, N70 1.79", "F92": "Si62 1.60", "C96": "O97 1.18, F98 1.31, F99 1.31", "O97": "C96 1.18", "F98": "C96 1.31"}, "bader_charges_e": {"Si60": 3.08, "F92": -0.85, "C96": 2.48, "O97": -1.2, "F98": -0.65, "sum over the atoms from the gas": -0.01}, "gap_eV": {"r²SCAN+rVV10": 4.02, "HSE06-D3(BJ)": 4.95}, "dipole_e_Å": -0.5}, {"state": "the path's start", "is": "a minimum", "energy_eV": -0.31, "lengths_Å": {"Si62–F98": 4.39, "N68–C96": 4.02, "F98–C96": 1.32, "Si62–N68": 1.69}}, {"state": "saddle 1", "is": "a saddle", "energy_eV": 1.38, "lengths_Å": {"Si62–F98": 2.22, "N68–C96": 1.58, "F98–C96": 1.6, "Si62–N68": 1.79}, "angles_deg": {"C96–F98–Si62": 90, "N68–Si62–F98": 66, "F98–C96–N68": 88, "Si62–N68–C96": 108}, "imaginary_wavenumber_per_cm": 284, "stiff_vibrations_per_cm": [1301, 1825, 3024], "bonded_neighbours_Å": {"Si62": "F92 1.59, F98 2.22, N68 1.79, N56 1.80, N48 1.89", "N68": "H87 1.05, C96 1.58, Si46 1.78, Si62 1.79", "C96": "O97 1.19, F99 1.38, F98 1.60, N68 1.58", "F98": "C96 1.60, Si62 2.22"}, "bader_charges_e": {"Si62": 3.11, "N68": -1.71, "C96": 2.12, "F98": -0.64, "sum over the atoms from the gas": -0.43}, "gap_eV": {"r²SCAN+rVV10": 4.19, "HSE06-D3(BJ)": 5.08}, "dipole_e_Å": -1.21}, {"state": "intermediate 1", "is": "a minimum", "energy_eV": 0.37, "lengths_Å": {"Si62–F98": 1.64, "N68–C96": 1.45, "F98–C96": 2.4, "Si62–N68": 1.9}, "stiff_vibrations_per_cm": [1386, 1952, 2915], "bonded_neighbours_Å": {"Si62": "F92 1.63, F98 1.64, N56 1.82, N68 1.90, N48 2.10", "N68": "H87 1.05, C96 1.45, Si46 1.82, Si62 1.90", "C96": "O97 1.17, F99 1.34, N68 1.45", "F98": "Si62 1.64"}, "bader_charges_e": {"Si62": 3.13, "N68": -1.66, "C96": 2.14, "F98": -0.84, "sum over the atoms from the gas": -0.51}, "gap_eV": {"r²SCAN+rVV10": 4.07, "HSE06-D3(BJ)": 5.03}, "dipole_e_Å": -0.93}, {"state": "saddle 2", "is": "a saddle", "energy_eV": 1.02, "lengths_Å": {"Si62–F98": 1.6, "N68–C96": 1.37, "F98–C96": 2.65, "Si62–N68": 2.57}, "angles_deg": {"C96–F98–Si62": 103, "N68–Si62–F98": 69, "F98–C96–N68": 69, "Si62–N68–C96": 115}, "stiff_vibrations_per_cm": [1404, 1902, 3470], "bonded_neighbours_Å": {"Si62": "F98 1.60, F92 1.65, N48 1.87, N56 1.96, N54 2.29", "N68": "H87 1.02, C96 1.37, Si46 1.74", "C96": "O97 1.18, F99 1.36, N68 1.37", "F98": "Si62 1.60"}, "bader_charges_e": {"Si62": 3.08, "N68": -1.67, "C96": 2.2, "F98": -0.84, "sum over the atoms from the gas": -0.48}, "gap_eV": {"r²SCAN+rVV10": 3.77, "HSE06-D3(BJ)": 4.69}, "dipole_e_Å": -1.14, "other_bonds_since_the_reactants": "N54–Si62 formed"}, {"state": "the path's end", "is": "a minimum", "energy_eV": 0.67, "lengths_Å": {"Si62–F98": 1.56, "N68–C96": 1.36, "F98–C96": 2.93, "Si62–N68": 3.12}, "stiff_vibrations_per_cm": [1459, 1869, 3009], "bonded_neighbours_Å": {"Si62": "F98 1.56, F92 1.59, N48 1.75, N54 1.90", "N68": "H87 1.04, C96 1.36, Si46 1.71", "C96": "O97 1.19, N68 1.36, F99 1.36", "F98": "Si62 1.56"}, "bader_charges_e": {"Si62": 3.15, "N68": -1.72, "C96": 2.2, "F98": -0.83, "sum over the atoms from the gas": -0.49}, "gap_eV": {"r²SCAN+rVV10": 3.54, "HSE06-D3(BJ)": 4.47}, "dipole_e_Å": -1.21, "other_bonds_since_the_reactants": "N54–Si62 formed, and N56–Si62 parted"}]}, "structures": {"about": "Positions in Å of the reacting groups and the atoms that hold them, with the vacuum along +z. The minima and saddles are r²SCAN+rVV10's. The slab is periodic in its plane, so two bonded atoms may be printed a cell apart.", "the path's start": "Si46 7.83 -0.53 11.51; N48 7.78 2.45 11.42; N54 4.65 3.80 11.64; N56 4.75 1.27 12.22; Si62 6.46 1.75 12.49; N68 7.37 0.38 12.89; H87 7.42 -0.09 13.78; F92 6.31 2.78 13.69; C96 9.45 -0.98 16.04; O97 10.26 -1.27 16.84; F98 9.30 0.18 15.44; F99 8.47 -1.77 15.61", "saddle 1": "Si46 7.85 -0.55 11.45; N48 7.80 2.38 11.45; N54 4.59 3.83 11.62; N56 4.72 1.32 12.28; Si62 6.40 1.85 12.61; N68 7.11 0.23 12.87; H87 6.27 -0.40 12.92; F92 6.30 3.21 13.43; C96 7.65 0.16 14.35; O97 8.79 0.39 14.59; F98 6.59 1.28 14.75; F99 7.00 -0.94 14.88", "saddle 2": "Si46 7.85 -0.52 11.46; N48 7.77 2.46 11.46; N54 4.56 3.80 11.73; N56 4.72 1.38 12.25; Si62 6.27 2.54 12.58; N68 7.24 0.19 12.94; H87 6.24 0.04 12.92; F92 6.58 4.11 12.97; C96 7.74 -0.05 14.19; O97 8.87 -0.01 14.57; F98 6.29 2.17 14.13; F99 6.72 -0.35 15.04", "the path's end": "Si46 7.80 -0.48 11.48; N48 7.78 2.74 11.49; N54 4.69 3.75 11.83; N56 4.58 1.19 12.30; Si62 6.44 3.33 12.45; N68 7.21 0.34 12.87; H87 6.24 0.68 12.76; F92 6.69 4.83 12.91; C96 7.62 0.13 14.15; O97 8.71 -0.11 14.57; F98 6.21 2.68 13.86; F99 6.55 0.23 15.00"}, "notes_on_the_results": {"doubts": ["By the path's end, N56–Si62 parted too. The equation doesn't show that, and the energies include it."]}, "run_times": ["search for the lowest product with the learned potential PET-MAD and D3(BJ) (99 atoms): 377 s on 16 vCPUs (AMD EPYC).", "search for the step's paths with the learned potential PET-MAD and D3(BJ) (99 atoms): 3,822 s on 16 vCPUs (Intel Xeon).", "starts for a second search with the learned potential PET-MAD and D3(BJ) (99 atoms): 359 s on 8 vCPUs (AMD EPYC).", "searches for saddles and their ends with a learned potential, and not DFT (99 atoms): 96 s on one shared H100.", "single points on a second search's paths with the learned potential PET-MAD and D3(BJ) (99 atoms): 59 s on 4 vCPUs (Intel Xeon).", "r²SCAN+rVV10 relaxation in VASP, with the learned potential PET-MAD choosing the steps, 6 runs (95 to 99 atoms): 179 to 331 s each on 32 vCPUs (AMD EPYC, Intel Xeon).", "r²SCAN+rVV10 single point in VASP, after a rough start in RPBE, 11 runs (95 to 99 atoms): 143 to 272 s each on 32 vCPUs (AMD EPYC, Intel Xeon).", "r²SCAN+rVV10 relaxation of a molecule in VASP, with the learned potential PET-MAD choosing the steps (4 atoms): 619 s on 8 vCPUs (AMD EPYC).", "r²SCAN+rVV10 single point of a molecule in VASP, after a rough start in RPBE (4 atoms): 80 s on 8 vCPUs (AMD EPYC).", "r²SCAN+rVV10 search for saddles and their ends in VASP, with the learned potential PET-MAD choosing the steps (99 atoms): 3,365 s on 32 vCPUs (AMD EPYC).", "first guesses at the step's saddles with the learned potential PET-MAD and D3(BJ) (99 atoms): 219 s on 16 vCPUs (Intel Xeon).", "relaxations with a learned potential, and not DFT (99 atoms): 72 s on one shared H100.", "rev-vdW-DF2 single point of a molecule in VASP, after a rough start in RPBE (4 atoms): 43 s on 8 vCPUs (AMD EPYC).", "RPBE single point of a molecule in VASP, after a rough start in RPBE (4 atoms): 26 s on 8 vCPUs (AMD EPYC).", "HSE06-D3(BJ) single point of a molecule in VASP, after a rough start in RPBE (4 atoms): 36 s on 8 vCPUs (AMD EPYC).", "rev-vdW-DF2 single point in VASP, after a rough start in RPBE, 6 runs (95 to 99 atoms): 86 to 178 s each on 16 vCPUs (AMD EPYC, Intel Xeon).", "RPBE single point in VASP, after a rough start in RPBE, 6 runs (95 to 99 atoms): 77 to 184 s each on 16 vCPUs (AMD EPYC, Intel Xeon).", "HSE06-D3(BJ) single point in VASP, after a rough start in RPBE, 6 runs (95 to 99 atoms): 223 to 354 s each on 32 vCPUs (AMD EPYC, Intel Xeon).", "r²SCAN+rVV10 force constants by finite differences in VASP, 6 runs (95 to 99 atoms): 1,469 to 5,752 s each on 32 vCPUs (AMD EPYC, Intel Xeon).", "r²SCAN+rVV10 force constants by finite differences in VASP (4 atoms): 555 s on 8 vCPUs (AMD EPYC)."]}